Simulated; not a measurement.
{"title": "HBr breaking the Si–Si back bond of (*GeH)(*Si)₂Si(OH), on Si₀.₅Ge₀.₅(100), with OH on each dimer's Si and H on its Ge, on alternate sides of the row, at site 6", "sort": "cleavage of a back bond", "process": "chemical etching, by neutral molecules or atoms in a vacuum, with no ions, light or solvent", "equation": "(*GeH)(*Si)₂Si(OH) + HBr(g) → (*GeH)(*Si)SiBr(OH) + *SiH", "notation": "A star marks an atom that is bound to the rest of the solid, a dot a dangling bond, and (g) one molecule or atom in the gas.", "surface": "Si₀.₅Ge₀.₅(100), with OH on each dimer's Si and H on its Ge, on alternate sides of the row.", "molecules": ["HBr, hydrogen bromide"], "series": [{"series": "A molecule breaks one of a surface atom's bonds (the proton's relay: none; the surface: Si₀.₅Ge₀.₅(100), with OH on each dimer's Si and H on its Ge, on alternate sides of the row; the site: 6; the bond: to *Si (a back bond); the atom's end groups: (OH); the atom's bonds to the solid: 3)", "what_changes": "the etchant", "here": "HBr"}, {"series": "A molecule breaks one of a surface atom's bonds (the etchant: HBr; the proton's relay: none; the surface: Si₀.₅Ge₀.₅(100), with OH on each dimer's Si and H on its Ge, on alternate sides of the row; the site: 6; the atom's end groups: (OH); the atom's bonds to the solid: 3; the kind of bond: one to the solid)", "what_changes": "the bond", "here": "to *Si (a back bond)"}, {"series": "A molecule breaks one of a surface atom's bonds (the etchant: HBr; the proton's relay: none; the atom's end groups: (OH); the atom's bonds to the solid: 3; the kind of bond: one to the solid)", "what_changes": "the surface and its site, and where an atom has unlike bonds the one that breaks", "here": "Si₀.₅Ge₀.₅(100), with OH on each dimer's Si and H on its Ge, on alternate sides of the row; site 6; (*GeH)(*Si)₂Si(OH); bond to *Si (a back bond)"}], "method": {"slab": "The slab was cut from the bulk crystal, with 7 atomic layers and an H-capped back. The lowest 2 layers and their H are held. The best arrangements from annealing with the learned potential PET-MAD-S were at most 0.01 eV lower in DFT. For this record DFT relaxed all but the 32 held atoms of the slab's 84 (Ge₂₈Si₂₈H₂₄O₄), in a periodic cell of 11.07 by 11.07 Å at 90° (1.22 nm²) that is 25 Å high.", "dft": "Plane-wave PAW DFT, with a cutoff of 540 eV (around which the plane waves fade out), a 2×2 mesh of k-points shifted from Γ by 0.5 and 0.5 of a step, Gaussian smearing of 0.01 eV and a dipole correction. Each gas is one molecule in a box, at the same cutoff. Structures were converged on r²SCAN+rVV10's own forces, to 0.03 eV/Å unless a doubt says otherwise, by our optimiser, in which a learned potential only chooses the next point. Each energy is then a single point with a search for lower electronic states, magnetic ones included. The values in HSE06-D3(BJ), rev-vdW-DF2, RPBE and ωB97M-V are such single points on r²SCAN+rVV10's structures, and not those methods' own minima or saddles. RPBE has no dispersion term, so can put a state that dispersion binds, as it does a large adsorbed molecule, far too high.", "search": "Paths were searched with the potential PET-MAD (PET-MAD-S 1.6, learned from r²SCAN without spin), with D3(BJ) added. From 2 choices of reacting atoms it relaxed 191 poses with the bonds half made, tried to climb from 26 of them to saddles, and drove the bonds from 42 other starts, and found 4 paths, repeats included. 3 of the lowest paths were then tried in DFT. Each saddle has a negative curvature in DFT, and was followed down on both sides. A lower path, or another reaction altogether, may exist. Any barrier between the gas and the path's start wasn't searched for in DFT. Beside those counts, a second search from 32 new starts, with another learned potential, offered DFT two further paths. The lowest product was also sought by a second search, from new starts. Adsorbed forms were then sought again, by 114 relaxations on PET-MAD, this time also keeping those in which a proton passes to a base. DFT relaxed none of the new forms. ", "zero_point_terms": "They are harmonic, from the vibrations of 13 atoms at and around the reacting bonds, with all the others held.", "warnings": "The optimiser's points go through the program's interface for dynamics, which can warn of a trajectory's energy whenever the search jumps to an unrelated structure. A real change of electronic state at a given structure shows against its single point, and is then listed as a doubt."}, "known_errors": ["Where 17 saddles from the same search were set against experiments, mostly for small molecules on silicon and metals, r²SCAN+rVV10's energy from the gas was off by 0.38 eV on average (70% of their mean size), and too low in 16. Against seven measured activation energies of eliminations from silanes, halodisilanes and germanes in the gas, r²SCAN+rVV10 with zero-point terms was off by 0.18 eV on average (8%), and missed our mark on the changes between like reactions (0.28 eV off, or about 100% of their mean size). On those molecules ωB97M-V (7%) and CCSD(T) (5%) met our marks. The highest step of one atom's removal didn't predict the measured activation energies of eight whole etches of Si and SiO₂, and missed our mark. Three of those, all by halogens or their atoms, had a stage for which no path to a stable product was found, and the other five were off by 0.8 eV on average (about 80%).", "In a random 44 steps with a whole barrier, a harder search from another seed moved that by a mean 0.04 eV (3%), and lowered no highest saddle by over 0.05 eV, but in two it found only a barrier 0.3 or 0.5 eV (5 or 48%) higher. Of eight with a partial or stray path, it lowered one by 1.05 eV (75% of those barriers' mean). Of 11 with no barrier, it gave a saddle in one. ", "Energies are electronic ones, extrapolated to no smearing, with no zero-point, thermal or entropy terms and no spin–orbit coupling. They hold for this slab and coverage, and the slab's size wasn't varied for this case.", "A lower adsorbed form may still lie nearby. "], "doubts": ["The alloy is one random arrangement, with each layer half Ge and every dimer Si–Ge, whereas Ge gathers at a real face."], "reacting_bonds": {"mechanism_searched": "The reacting Si atom gains Br, and the Si atom from which it parts gains H.", "site_and_mechanism": "directly", "bonds_to_form": ["Si55–Br85", "Si47–H86"], "bonds_to_break": ["Br85–H86", "Si55–Si47"]}, "outcome": "Two saddles were found on the path. On the way other bonds change, and later change back (in intermediate 1, Si55–H86 formed). ", "values": [{"quantity": "barrier", "definition": "The energy of saddle 2 less that of the adsorbed complex. It's the path's largest rise from a minimum to a later saddle. The path itself starts 0.16 eV above the latter, and no barrier between those two was calculated. Each method takes its own largest such value, among the sound states that it calculated, so in ωB97M-V it's from the adsorbed complex to saddle 1.", "eV": {"r²SCAN+rVV10": 0.69, "HSE06-D3(BJ)": 0.81, "rev-vdW-DF2": 0.7, "RPBE": 1.08, "ωB97M-V": 0.92}, "agreement": "The slab's 4 methods with dispersion span 0.23 eV, or 33% of r²SCAN+rVV10's value.", "zero_point_term_to_add_eV": {"r²SCAN+rVV10": -0.01}}, {"quantity": "saddle's energy from the gas", "definition": "The energy of saddle 2 less that of the reactants apart. It's negative where the saddle lies below the gas's level. Each method takes its own largest such value, among the sound states that it calculated, so in ωB97M-V it's from the reactants apart to saddle 1.", "eV": {"r²SCAN+rVV10": 0.25, "HSE06-D3(BJ)": 0.31, "rev-vdW-DF2": 0.28, "RPBE": 1.0, "ωB97M-V": 0.54}, "agreement": "The slab's 4 methods with dispersion agree on the sign, and span 0.29 eV, or 116% of r²SCAN+rVV10's value. RPBE, without dispersion, has the same sign as r²SCAN+rVV10.", "zero_point_term_to_add_eV": {"r²SCAN+rVV10": 0.04}}, {"quantity": "reverse barrier", "definition": "The energy of saddle 2 less that of the path's end. It's the largest such rise on the way back from the path's end. Each method takes its own largest such value, among the sound states that it calculated, so in ωB97M-V it's from the path's end to saddle 1.", "eV": {"r²SCAN+rVV10": 0.62, "HSE06-D3(BJ)": 0.64, "rev-vdW-DF2": 0.54, "RPBE": 0.68, "ωB97M-V": 0.98}, "agreement": "The slab's 4 methods with dispersion span 0.44 eV, or 71% of r²SCAN+rVV10's value.", "zero_point_term_to_add_eV": {"r²SCAN+rVV10": -0.03}}, {"quantity": "largest rise", "definition": "Each method's own largest rise from one state to a later one, between the reactants and the products, among the states that it calculated. In r²SCAN+rVV10 it's from the adsorbed complex to saddle 2.", "eV": {"r²SCAN+rVV10": 0.69, "HSE06-D3(BJ)": 0.81, "rev-vdW-DF2": 0.7, "RPBE": 1.08, "ωB97M-V": 0.92}, "agreement": "The slab's 4 methods with dispersion span 0.23 eV, or 33% of r²SCAN+rVV10's value.", "zero_point_term_to_add_eV": {"r²SCAN+rVV10": -0.01}}, {"quantity": "adsorption energy", "definition": "The energy of the adsorbed complex less that of the reactants apart. It's negative where the gas binds, before it reacts. Only places near the reacting sites were searched.", "eV": {"r²SCAN+rVV10": -0.45, "HSE06-D3(BJ)": -0.5, "rev-vdW-DF2": -0.42, "RPBE": -0.08, "ωB97M-V": -0.38}, "agreement": "The slab's 4 methods with dispersion agree on the sign, and span 0.12 eV, or 27% of r²SCAN+rVV10's value. RPBE, without dispersion, has the same sign as r²SCAN+rVV10.", "zero_point_term_to_add_eV": {"r²SCAN+rVV10": 0.04}}, {"quantity": "reaction energy", "definition": "The energy of the path's end less that of the reactants apart. It's negative where the step releases energy. The product is the minimum in which this path ends, and may not be the lowest.", "eV": {"r²SCAN+rVV10": -0.37, "HSE06-D3(BJ)": -0.33, "rev-vdW-DF2": -0.26, "RPBE": 0.31, "ωB97M-V": -0.44}, "agreement": "The slab's 4 methods with dispersion agree on the sign, and span 0.18 eV, or 49% of r²SCAN+rVV10's value. RPBE, without dispersion, has the opposite sign to r²SCAN+rVV10.", "zero_point_term_to_add_eV": {"r²SCAN+rVV10": 0.07}}, {"quantity": "reaction energy to the lowest product found", "definition": "The same equation's energy, to the lowest product of a separate search over sites and conformers, which a learned potential proposed and DFT relaxed. No path to that product is given. This case's series take this value. Its route or site: directly. In it Si48 is bonded to H86, Si35, Si40 and Ge56; Si55 is bonded to O82, Br85, Si47 and Ge54; Br85 is bonded to Si55; H86 is bonded to Si48.", "eV": {"r²SCAN+rVV10": -0.7, "HSE06-D3(BJ)": -0.67, "rev-vdW-DF2": -0.62, "RPBE": -0.06, "ωB97M-V": -0.78}, "agreement": "The slab's 4 methods with dispersion agree on the sign, and span 0.16 eV, or 23% of r²SCAN+rVV10's value. RPBE, without dispersion, has the same sign as r²SCAN+rVV10."}], "rate_constants": {"about": "log₁₀ of rates in s⁻¹ over one saddle at one site, by harmonic transition-state theory. Each takes its method's energies, and r²SCAN+rVV10's quantum vibrations of the atoms that the zero-point terms cover, with those under 50 cm⁻¹ raised to that. The spread is that of the methods with dispersion. It isn't the whole error, since tunnelling, other paths, anharmonic motion and the other atoms' entropy are left out. None is given where a barrier is too low for the theory, or from a molecule that the method binds by under 3kT. They haven't been checked against measurements, and aren't rates of growth or etching.", "tables": [{"of": "From the gas over saddle 2. It's for a free site and an ideal gas at 1 Torr, and holds while adsorbed molecules mostly desorb again. None is given where they would mostly fill the site. In ωB97M-V another of the path's rises is larger, so there the step can be slower than this.", "rates": [{"celsius": 25, "log10_per_second": {"r²SCAN+rVV10": -2.4, "HSE06-D3(BJ)": -3.5, "rev-vdW-DF2": -2.9, "RPBE": -15.1, "ωB97M-V": -3.4}, "spread_in_decades": 1.1}, {"celsius": 250, "log10_per_second": {"r²SCAN+rVV10": -0.4, "HSE06-D3(BJ)": -1.0, "rev-vdW-DF2": -0.7, "RPBE": -7.6, "ωB97M-V": -0.9}, "spread_in_decades": 0.6}, {"celsius": 600, "log10_per_second": {"r²SCAN+rVV10": 0.8, "HSE06-D3(BJ)": 0.5, "rev-vdW-DF2": 0.6, "RPBE": -3.5, "ωB97M-V": 0.5}, "spread_in_decades": 0.3}]}, {"of": "From the adsorbed complex over saddle 2. The molecule can desorb instead, so this doesn't rank gases by how readily they react. In ωB97M-V another of the path's rises is larger, so there the step can be slower than this.", "rates": [{"celsius": 25, "log10_per_second": {"r²SCAN+rVV10": 0.6, "HSE06-D3(BJ)": -1.3, "rev-vdW-DF2": 0.5, "RPBE": null, "ωB97M-V": 0.9}, "spread_in_decades": 2.2}, {"celsius": 250, "log10_per_second": {"r²SCAN+rVV10": 5.7, "HSE06-D3(BJ)": 4.6, "rev-vdW-DF2": 5.6, "RPBE": null, "ωB97M-V": 5.8}, "spread_in_decades": 1.2}, {"celsius": 600, "log10_per_second": {"r²SCAN+rVV10": 8.3, "HSE06-D3(BJ)": 7.7, "rev-vdW-DF2": 8.3, "RPBE": null, "ωB97M-V": 8.4}, "spread_in_decades": 0.7}]}, {"of": "Backwards from the path's end over saddle 2. In ωB97M-V another of the path's rises is larger, so there the step can be slower than this.", "rates": [{"celsius": 25, "log10_per_second": {"r²SCAN+rVV10": 2.7, "HSE06-D3(BJ)": 2.3, "rev-vdW-DF2": 4.1, "RPBE": 1.6, "ωB97M-V": 0.5}, "spread_in_decades": 3.6}, {"celsius": 250, "log10_per_second": {"r²SCAN+rVV10": 7.1, "HSE06-D3(BJ)": 6.9, "rev-vdW-DF2": 7.9, "RPBE": 6.5, "ωB97M-V": 5.9}, "spread_in_decades": 2.0}, {"celsius": 600, "log10_per_second": {"r²SCAN+rVV10": 9.4, "HSE06-D3(BJ)": 9.3, "rev-vdW-DF2": 9.9, "RPBE": 9.1, "ωB97M-V": 8.7}, "spread_in_decades": 1.2}]}]}, "states": {"about": "All of these are r²SCAN+rVV10's, unless a key names another method. An atom's number is its place in the cell, and a bonded neighbour is any atom within about 1.3 times the sum of the covalent radii, which at a saddle can be a mere contact. Energies count from the surface before the step, with any arriving gas far away. An imaginary wavenumber is from DFT's curvature along a direction that the optimiser's model gave, so its size is a lower limit. Stiff vibrations are the harmonic ones above 1300 cm⁻¹, of the atoms around the reacting bonds alone. Bader's charges are left out where their basins were doubtful, and on a slab with covalent bonds between like atoms, where their signs can mislead. Löwdin's are on another scale, and are too positive by the electrons that their orbitals miss, as their mean shows. A slab's gap and edges are those of the whole thin slab at its k-points, surface states and underside included, so they aren't the material's own. Those points omit Γ, so they can overstate even the slab's gap, and serve only to compare states. Where a molecule has no bound empty level, its LUMO is a state of its box. The dipole is the whole cell's, and is positive where its positive end is on top.", "in_order": [{"state": "the surface before the step", "is": "a minimum", "lengths_Å": {"Si55–Si47": 2.35}, "stiff_vibrations_per_cm": [2035, 2043, 3830], "bonded_neighbours_Å": {"Si47": "Si55 2.35, Ge38 2.39, Ge50 2.40, Ge39 2.41", "Si55": "O82 1.66, Si47 2.35, Si48 2.37, Ge54 2.47"}, "loewdin_charges_e": {"Si47": 0.08, "Si55": 0.65, "mean of all atoms": 0.04}, "gap_eV": {"r²SCAN+rVV10": 1.48, "HSE06-D3(BJ)": 1.89}, "band_edges_from_the_vacuum_eV": {"r²SCAN+rVV10": {"highest_filled": -4.72, "lowest_empty": -3.24}, "HSE06-D3(BJ)": {"highest_filled": -4.98, "lowest_empty": -3.09}}, "dipole_e_Å": 0.23}, {"state": "the arriving gas", "is": "a molecule of HBr", "lengths_Å": {"Br85–H86": 1.42}, "stiff_vibrations_per_cm": [2637], "bonded_neighbours_Å": {"Br85": "H86 1.42", "H86": "Br85 1.42"}, "loewdin_charges_e": {"Br85": -0.14, "H86": 0.22, "mean of all atoms": 0.04}, "homo_lumo_gap_eV": {"r²SCAN+rVV10": 6.8, "HSE06-D3(BJ)": 7.31}}, {"state": "the adsorbed complex", "is": "a minimum off the path, the lowest that was found with the gas whole, which may lie at another site", "energy_eV": -0.45, "lengths_Å": {"Br85–H86": 1.48, "H86–O82": 1.63, "Br85–H80": 2.42}, "stiff_vibrations_per_cm": [1935, 2032, 2063, 3809], "bonded_neighbours_Å": {"H80": "O79 0.97", "O82": "H83 0.96, Si55 1.69", "Br85": "H86 1.48", "H86": "Br85 1.48"}, "loewdin_charges_e": {"H80": 0.4, "O82": -0.71, "Br85": -0.21, "H86": 0.22, "mean of all atoms": 0.04}, "gap_eV": {"r²SCAN+rVV10": 1.47, "HSE06-D3(BJ)": 1.88}, "dipole_e_Å": 0.04}, {"state": "the path's start", "is": "a minimum", "energy_eV": -0.28, "lengths_Å": {"Si55–Br85": 4.43, "Si47–H86": 3.66, "Br85–H86": 1.45, "Si55–Si47": 2.37}}, {"state": "saddle 1", "is": "a saddle", "energy_eV": 0.24, "lengths_Å": {"Si55–Br85": 3.56, "Si47–H86": 1.68, "Br85–H86": 2.0, "Si55–Si47": 2.62}, "angles_deg": {"H86–Br85–Si55": 24, "Si47–Si55–Br85": 65, "Br85–H86–Si47": 136, "Si55–Si47–H86": 47}, "imaginary_wavenumber_per_cm": 454, "stiff_vibrations_per_cm": [1309, 2074, 2078, 3552], "bonded_neighbours_Å": {"Si47": "H86 1.68, Ge50 2.39, Ge38 2.42, Ge39 2.42, Si55 2.62", "Si55": "O82 1.63, Si48 2.37, Si47 2.62, Ge54 2.44", "Br85": "none", "H86": "Si47 1.68"}, "loewdin_charges_e": {"Si47": 0.17, "Si55": 0.75, "Br85": -0.44, "H86": 0.06, "mean of all atoms": 0.04}, "gap_eV": {"r²SCAN+rVV10": 1.45, "HSE06-D3(BJ)": 1.86}, "dipole_e_Å": -0.24}, {"state": "intermediate 1", "is": "a minimum", "energy_eV": -0.01, "lengths_Å": {"Si55–Br85": 3.75, "Si47–H86": 1.58, "Br85–H86": 2.88, "Si55–Si47": 3.15}, "other_bonds_since_the_reactants": "Si55–H86 formed"}, {"state": "saddle 2", "is": "a saddle", "energy_eV": 0.25, "lengths_Å": {"Si55–Br85": 2.94, "Si47–H86": 1.59, "Br85–H86": 2.72, "Si55–Si47": 3.18}, "angles_deg": {"H86–Br85–Si55": 33, "Si47–Si55–Br85": 63, "Br85–H86–Si47": 93, "Si55–Si47–H86": 9}, "imaginary_wavenumber_per_cm": 108, "stiff_vibrations_per_cm": [1883, 2070, 2073, 3711], "bonded_neighbours_Å": {"Si47": "H86 1.59, Ge50 2.37, Ge38 2.37, Ge39 2.39", "Si55": "H86 1.63, O82 1.63, Si48 2.36, Ge54 2.45", "Br85": "none", "H86": "Si47 1.59, Si55 1.63"}, "loewdin_charges_e": {"Si47": 0.35, "Si55": 0.86, "Br85": -0.54, "H86": -0.12, "mean of all atoms": 0.04}, "gap_eV": {"r²SCAN+rVV10": 1.48, "HSE06-D3(BJ)": 1.9}, "dipole_e_Å": -0.14}, {"state": "the path's end", "is": "a minimum", "energy_eV": -0.37, "lengths_Å": {"Si55–Br85": 2.28, "Si47–H86": 1.49, "Br85–H86": 2.71, "Si55–Si47": 3.59}, "stiff_vibrations_per_cm": [2055, 2057, 2125, 3813], "bonded_neighbours_Å": {"Si47": "H86 1.49, Ge38 2.35, Ge39 2.37, Ge50 2.38", "Si55": "O82 1.66, Br85 2.28, Si48 2.42, Ge54 2.44", "Br85": "Si55 2.28", "H86": "Si47 1.49"}, "loewdin_charges_e": {"Si47": 0.24, "Si55": 0.8, "Br85": -0.23, "H86": -0.1, "mean of all atoms": 0.04}, "gap_eV": {"r²SCAN+rVV10": 1.65, "HSE06-D3(BJ)": 2.06}, "dipole_e_Å": 0.1}]}, "structures": {"about": "Positions in Å of the reacting groups and the atoms that hold them, with the vacuum along +z. The minima and saddles are r²SCAN+rVV10's. The slab is periodic in its plane, so two bonded atoms may be printed a cell apart.", "the path's start": "Ge38 11.05 8.33 12.38; Ge39 8.34 11.07 12.64; Si47 9.78 9.63 13.93; Si48 12.52 12.36 13.82; Ge50 8.81 7.77 15.08; Ge54 13.36 8.86 15.10; Si55 11.61 10.58 15.10; O82 11.38 10.94 16.70; Br85 8.31 10.87 18.04; H86 8.31 9.63 17.28", "saddle 1": "Ge38 11.10 8.34 12.41; Ge39 8.32 11.08 12.65; Si47 9.69 9.56 13.94; Si48 12.52 12.35 13.81; Ge50 8.77 7.69 15.12; Ge54 13.42 8.77 15.09; Si55 11.78 10.57 15.17; O82 11.74 10.88 16.78; Br85 8.65 11.21 16.75; H86 9.87 10.52 15.32", "saddle 2": "Ge38 11.04 8.31 12.34; Ge39 8.31 11.13 12.62; Si47 9.57 9.47 13.80; Si48 12.56 12.38 13.89; Ge50 8.73 7.70 15.13; Ge54 13.49 8.81 15.15; Si55 11.98 10.71 15.46; O82 12.18 10.94 17.06; Br85 9.27 11.54 16.26; H86 10.79 9.87 14.73", "the path's end": "Ge38 11.05 8.31 12.32; Ge39 8.28 11.08 12.55; Si47 9.66 9.56 13.74; Si48 12.59 12.38 13.99; Ge50 8.80 7.80 15.10; Ge54 13.44 8.73 15.20; Si55 12.32 10.81 15.81; O82 13.48 11.15 16.94; Br85 10.44 10.96 17.09; H86 10.65 10.44 14.43"}, "run_times": ["search for the step's paths with the learned potential PET-MAD and D3(BJ) (86 atoms): 7,779 s on 16 vCPUs (AMD EPYC).", "starts for a second search with the learned potential PET-MAD and D3(BJ) (86 atoms): 233 s on 8 vCPUs (Intel Xeon).", "searches for saddles and their ends with a learned potential, and not DFT (86 atoms): 209 s on one shared H100.", "single points on a second search's paths with the learned potential PET-MAD and D3(BJ) (86 atoms): 51 s on 4 vCPUs (Intel Xeon).", "r²SCAN+rVV10 relaxation, with the learned potential PET-MAD choosing the steps, 10 runs (84 to 86 atoms): 45 to 295 s each on 16 vCPUs (AMD EPYC, AMD EPYC 9755, Intel Xeon).", "r²SCAN+rVV10 single point, with a search for lower electronic states, 20 runs (84 to 86 atoms): 92 to 411 s each on 16 vCPUs (AMD EPYC, AMD EPYC 9755, Intel Xeon).", "r²SCAN+rVV10 relaxation of a molecule in the DFT code, with the learned potential PET-MAD choosing the steps (2 atoms): 13 s on 8 vCPUs (AMD EPYC).", "r²SCAN+rVV10 single point of a molecule in the DFT code, with a search for lower electronic states (2 atoms): 16 s on 8 vCPUs (AMD EPYC).", "r²SCAN+rVV10 search for saddles and their ends in the DFT code, with the learned potential PET-MAD choosing the steps (86 atoms): 1,865 s on 16 vCPUs (Intel Xeon).", "search for the lowest product with the learned potential PET-MAD and D3(BJ) (86 atoms): 281 s on 16 vCPUs (AMD EPYC).", "first guesses at the step's saddles with the learned potential PET-MAD and D3(BJ) (86 atoms): 297 s on 16 vCPUs (AMD EPYC).", "relaxations with a learned potential, and not DFT (86 atoms): 27 s on one shared H100.", "checks of the proposed structures with the learned potential PET-MAD and D3(BJ) (86 atoms): 22 s on 8 vCPUs (AMD EPYC).", "rev-vdW-DF2 single point, with a search for lower electronic states, 2 runs (84 to 86 atoms): 58 to 68 s each on 16 vCPUs (AMD EPYC).", "RPBE single point, with a search for lower electronic states, 2 runs (84 to 86 atoms): 85 to 96 s each on 16 vCPUs (Intel Xeon).", "HSE06-D3(BJ) single point, with a search for lower electronic states, 2 runs (84 to 86 atoms): 21 to 22 s each on one H100.", "ωB97M-V single point, with a search for lower electronic states, 2 runs (84 to 86 atoms): 43 to 48 s each on one H100.", "rev-vdW-DF2 single point of a molecule in the DFT code, with a search for lower electronic states (2 atoms): 11 s on 8 vCPUs (AMD EPYC).", "RPBE single point of a molecule in the DFT code, with a search for lower electronic states (2 atoms): 6 s on 8 vCPUs (AMD EPYC).", "HSE06-D3(BJ) single point of a molecule in the DFT code, with a search for lower electronic states (2 atoms): 13 s on 8 vCPUs (AMD EPYC).", "ωB97M-V single point of a molecule in the DFT code, with a search for lower electronic states (2 atoms): 33 s on 8 vCPUs (AMD EPYC).", "rev-vdW-DF2 single points on 4 structures in the DFT code, with a search for lower electronic states, 2 runs (86 atoms): 227 to 302 s each on 16 vCPUs (AMD EPYC, Intel Xeon).", "RPBE single points on 4 structures in the DFT code, with a search for lower electronic states, 2 runs (86 atoms): 155 to 270 s each on 16 vCPUs (AMD EPYC, Intel Xeon).", "HSE06-D3(BJ) single points on 4 structures in the DFT code, with a search for lower electronic states, 2 runs (86 atoms): 77 to 119 s each on one H100.", "ωB97M-V single points on 4 structures in the DFT code, with a search for lower electronic states, 2 runs (86 atoms): 188 to 202 s each on one H100.", "r²SCAN+rVV10 force constants by finite differences in the DFT code, 10 runs (84 to 86 atoms): 628 to 2,355 s each on 16 vCPUs (AMD EPYC, Intel Xeon).", "r²SCAN+rVV10 force constants by finite differences in the DFT code (2 atoms): 20 s on 8 vCPUs (AMD EPYC).", "search for adsorbed complexes with the learned potential PET-MAD and D3(BJ) (86 atoms): 581 s on 16 vCPUs (Intel Xeon).", "r²SCAN+rVV10 search for a saddle and its ends in the DFT code, with the learned potential PET-MAD choosing the steps, 2 runs (86 atoms): 497 to 633 s each on 16 vCPUs (AMD EPYC 9755)."]}